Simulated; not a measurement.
{"formula": "Ba2CuZn3Ge4", "space_group": "P-4m2", "property": "plasma frequency and Fermi velocity", "method": {"name": "r²SCAN", "program": "The DFT code and BoltzTraP2 26.3.1", "known_error": "In our tests on 28 metals, its plasma frequencies missed the measured ones by 13% in the median and were mostly too high, most of all in the magnets Fe and FeSn, at 1.7 and 2.6 times the measured."}, "notes": ["BoltzTraP2 interpolated the bands from 1560 irreducible k-points. The sums over the Fermi surface are at 300 K, without spin–orbit coupling. The plasma frequency is Drude's, unscreened. All electrons are taken to have one mean free path λ, which isn't calculated. Correlations that make electrons heavier are left out."], "values": {"plasma_frequency_eV": 3.78, "rms_fermi_velocity_1e5_m_per_s": 6.45, "resistivity_times_mean_free_path_1e-16_ohm_m2": 23.9, "lowest_plasma_frequency_eV": 3.0, "highest_plasma_frequency_eV": 4.12, "resistivity_times_mean_free_path_along_best_axis_1e-16_ohm_m2": 19.9, "resistivity_times_mean_free_path_along_worst_axis_1e-16_ohm_m2": 39.7}, "structure": {"cell": {"a": 4.47, "c": 10.601}, "sites": [["Ba", "2g", 0, 0.5, 0.2453], ["Cu", "1a", 0, 0, 0], ["Zn", "1b", 0.5, 0.5, 0], ["Zn", "2g", 0, 0.5, 0.6317], ["Ge", "1c", 0.5, 0.5, 0.5], ["Ge", "1d", 0, 0, 0.5], ["Ge", "2g", 0, 0.5, 0.8774]], "relaxed_in": "r²SCAN", "starting_structure": "a calculated one from the Alexandria database"}, "ground_state": {"method": "r²SCAN", "program": "dft", "energy_above_hull_meV_per_atom": 45, "magnetic_order": "none"}, "notes_on_the_results": {"notes": ["The plasma frequency is 4.12 eV in the ab plane and 3.00 along c, with a root mean square of 3.78. On their own k-mesh, these sums have 0.28 states per eV and atom at the Fermi level.", "The resistivity times λ is 19.9 × 10⁻¹⁶ Ω m² in the ab plane and 39.7 along c, with a harmonic mean of 23.9."]}, "run_times": {"this_property": ["r²SCAN single point with band energies (10 atoms, 200 k-points, bands at 50 k-points): 30 s on 4 vCPUs (AMD EPYC).", "r²SCAN single point with band energies, 8 runs (10 atoms, 200 k-points): from 17 s (bands at 105 k-points) to 75 s (bands at 1,560 k-points) on 16 vCPUs (AMD EPYC), summing to 4.9 min.", "BoltzTraP2, band interpolation and Boltzmann transport, 5 runs (10 atoms, 6 bands): from 7 s (50 irreducible k-points) to 21 s (1,560 irreducible k-points) on 4 vCPUs (AMD EPYC), summing to 54 s.", "Together these used 84 vCPU-minutes."]}}